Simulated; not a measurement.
{"formula": "SrZnO2", "space_group": "Pnma", "property": "point defect", "of": {"defect": "F on O's site", "site": ["O", "4c", 0.2619, 0.25, 0.4585]}, "method": {"name": "r²SCAN supercell at one k-point, searched from several starting structures in PBEsol, corrected for its size, and set against HSE06's band edges, with the energies of the states that are stable or nearly so from a larger supercell of 192 atoms", "program": "VASP 6.6.1, with our DFT code for the band edges and the permittivity, and pydefect 0.10.1 for the correction", "known_error": "Twenty donors' levels were 0.15 eV from measured ones on average, but the seven deeper than 0.1 eV were 0.4 off and the worst 1.4; formation energies were 0.5 eV off for Schottky and Frenkel pairs, nearly all in halides, and a like calculation of neutral oxygen vacancies was 0.8 eV off; those tests had no larger supercell."}, "notes": ["Only the nearest neighbours are listed, so longer bonds may be left out. An element's sites are numbered in the order in which the structure lists them. HSE06 often makes so wide a gap too narrow, by a few tenths of an eV or, in the widest, by over 2 eV, so levels may lie further from one edge or both than is given, and one just inside the true gap may be missed. The edges' error also passes into the formation energies of charged states, and of those with a shallow or localised carrier.", "The remaining notes are on the crystal's structure and ground state.", "The gap in r²SCAN is typically 20 to 30% too narrow, by our tests."], "caution": "Some of these results are doubtful; see the notes after them.", "structure": {"cell": {"a": 5.818, "b": 3.337, "c": 11.331}, "sites": [["Sr", "4c", 0.1924, 0.25, 0.131], ["Zn", "4c", 0.2934, 0.25, 0.8688], ["O", "4c", 0.0489, 0.25, 0.7418], ["O", "4c", 0.2619, 0.25, 0.4585]], "relaxed_in": "r²SCAN", "starting_structure": "a measured one from the Crystallography Open Database"}, "values": {"host_band_gap_eV": 3.85, "stable_charges": null, "transition_levels": [{"charges": "+1/0", "above_valence_band_eV": null, "below_conduction_band_eV": null}, {"charges": "0/-1", "above_valence_band_eV": null, "below_conduction_band_eV": null}], "formation_energy_with_fermi_level_at_valence_band_top_eV": {"+1": -1.51, "0": null, "-1": 5.87}, "formation_energy_with_fermi_level_in_mid_gap_eV": 0.41, "growth_for_these_energies": {"favours_the_defect": "most", "chemical_potentials_from_elements_at_0_K_eV": {"F": -4.98, "O": -3.25}, "in_equilibrium_with": ["solid ZnO from the Materials Project", "solid SrF₂ from the Materials Project", "solid Sr₄Zn₅₁ from the Materials Project"]}, "unpaired_electrons": {"+1": 0, "0": 1, "-1": 0}}, "ground_state": {"method": "r²SCAN", "program": "our DFT code", "energy_above_hull_meV_per_atom": 0, "magnetic_order": "none"}, "notes_on_the_results": {"notes": ["Charges from +1 to −1 were calculated, in a supercell of 96 atoms whose images lie 11.6 Å apart. There, at one mean-value k-point, away from Γ, VASP relaxed 25 defect structures with PBEsol, and then, with r²SCAN, the best at each charge that the defect held. A relaxation stops, often at its first step in the second functional, once it is predicted to gain under 4 meV more in the first or 8 meV in the second, and that gain is counted. One that runs out of steps may have up to 50 meV left. The size correction (after Kumagai and Oba) uses a static permittivity of 12.0 to 15.2 by axis. Each of two sites of O had its own search through the charges. The numbers here are for the site O2, on which the defect costs least in r²SCAN, to within 0.05 eV, at a charge of −1.", "Aligned by the mean electrostatic potential, HSE06's valence-band top lies 0.82 eV below r²SCAN's, and its conduction-band bottom 0.24 eV above r²SCAN's, whose gap is 2.78 eV with the supercell's settings. Unless it is said below, a deep level stays put while those edges move, so its depth changes by that edge's shift.", "With r²SCAN, VASP also relaxed the states that are stable or nearly so in a larger supercell, of 192 atoms whose images lie 15.1 Å apart, and corrected them likewise. That changed their energies by 0.00 eV at +1, −0.01 eV at 0 with the electron trapped and −0.03 eV at −1. The results include those changes, while the structures, the relaxation that follows a capture and any other state's energy are the first cell's. Counting from the valence-band top, the first cell alone gave (+1/0) at 3.65 eV; (0/−1) at 3.77 eV. Not all of that is settled.", "At a charge of +1, it has 2 Zn at 2.25 Å and 3 Sr at 2.64 to 2.76 Å, where O had 2 Zn at 1.98 Å and 3 Sr at 2.58 to 2.70 Å. At a charge of −1, it has 3 Sr at 2.34 Å, 3 Zn at 2.36 to 2.66 Å and 3 O at 2.66 to 2.82 Å, where O had 2 Zn at 1.98 Å and 3 Sr at 2.58 to 2.70 Å, and lies 1.3 Å off the site. At a charge of 0 the defect has the localised electron. 34% of its orbital is on one Zn, with 19% in all on two O and 7% on one F nearby. The Zn's 3 bonds to O, of 1.89 to 1.96 Å, lengthen by between 0.08 and 0.11 Å. The Zn moves 0.26 Å relative to those neighbours. Farther out, one F at 2.25 Å moves most, by 0.51 Å.", "The following capture's numbers are only for information, and aren't settled, since the energy of one of its two charges isn't. At a charge of 0 the defect can capture a hole from the valence-band top, which frees 3.64 eV. The atoms then move, by 3.5 amu^½ Å in mass-weighted distance, and give 1.24 eV to phonons, so the emission peaks at 2.41 eV. Of that relaxation, 0.31 eV is the correction for the cell's size, mostly for the ions' polarisation beyond it. The motion and its forces are only those within the cell. By the forces that set off that motion, the phonons' mean energy is 45 meV, and so the Huang–Rhys factor is 28. That makes the band 0.55 eV wide at half its height in the cold, and 0.66 eV at 300 K. The two states' parabolas cross 1.2 eV up, which is the classical barrier to capture without light. Any error in HSE06's gap passes into these energies.", "The levels on the other site are only for information, and are from r²SCAN's energies in the first supercell, counted from HSE06's valence-band top. On O1 it costs 0.15 eV less in mid-gap, and has (+1/0) shallow, about 0.027 eV from the conduction-band bottom by a hydrogen-like model.", "At a charge of 0 the electron is loosely trapped. In our tests such ones came out up to 1.1 eV deeper than in HSE06, so that charge's energy and levels aren't settled.", "These numbers aren't settled, and are only for information. The charges that came out stable are +1, 0 and −1. With the Fermi level at the valence-band top, the formation energy came out at 2.13 eV at a charge of 0. A localised carrier's energy is from an orbital of the distorted cell without it, and moves with its band edge from r²SCAN to HSE06. Counted from the valence-band top, the runs put the level (+1/0) at 3.64 eV and the level (0/−1) at 3.75 eV.", "F₂ and O₂ are taken as no richer than at 1000 K and 1 bar, and all else is at 0 K. With the Fermi level less than 1.51 eV above the valence-band top its energy is below zero, so it would form until it had pushed the Fermi level back. The supercell's shape and volume were held, and the strain around this F reaches its images, so the formation energies may be too high or too low.", "The remaining notes are on the crystal's structure and ground state.", "Learned potentials relaxed some other structures of this formula and put them higher, and DFT didn't calculate them, so one may still be lower."]}, "run_times": {"this_property": ["Our DFT code, r²SCAN single point (16 atoms, 40 k-points): 11 s on 4 vCPUs (Intel Xeon 6975P-C).", "Our DFT code, HSE06 single point with band energies (16 atoms, 40 k-points, bands at 3 k-points): 47 s on 16 vCPUs (AMD EPYC 9R45).", "Our DFT code, r²SCAN single point with band energies (16 atoms, 135 k-points, bands at 4 k-points): 17 s on 4 vCPUs (Intel Xeon 6975P-C).", "Our DFT code, r²SCAN DFPT Γ-point phonons, permittivity and Born charges with their ground state (16 atoms, 64 k-points, further k-points of its own for the field's response): 5 s on one H100 GPU.", "pydefect, finite-size charge corrections, 37 runs: 2 to 5 s each on 4 vCPUs, summing to 86 s.", "Its runs, timed or not, include those on the perfect crystal, and any on an element, but not those behind its hull of competing phases."]}}